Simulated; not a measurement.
{"formula": "Na2Si2O5", "space_group": "P2_1/c", "property": "Seebeck coefficient against doping and temperature", "of": {"carriers": "electrons"}, "method": {"name": "Boltzmann equation at a constant relaxation time, on r²SCAN's bands with spin–orbit coupling", "program": "The DFT code and BoltzTraP2 26.3.1", "known_error": "In our only tests with gaps over 1 eV in r²SCAN, on three oxides and TiCoSb, whose gaps reach 2.2 eV, it fell short of all 14 measured coefficients, typically by a third. Our checks add no k-points between the lines that a note describes, so a value can occasionally be off by several times what they show, above all where many bands cross near an edge, as in a supercell."}, "notes": ["Each mass is that of one parabolic band with as many electrons and the same conductivity or Seebeck coefficient.", "The values without an axis are for grains of all orientations side by side. In so low a symmetry the axes are the conductivity's principal ones, which are found anew at each doping and temperature.", "While one sign of carrier conducts, the coefficient depends on how the relaxation time changes with energy, and not on its length. The second set of values has scattering in proportion to the density of states, which in doped crystals missed measurements by more, nearly always falling short, and sometimes had the wrong sign.", "The highest power factor is sought among the dopings of 10¹⁷ to 10²¹ per cm³ that give the coefficient the carriers' own sign, and leave the Fermi level within 0.5 eV of the gap.", "Doping only moves the Fermi level in the static crystal's bands, which is crude at 10²¹ per cm³. Phonon drag and polarons are left out, and whether the crystal can be so doped or so heated isn't calculated.", "The remaining notes are on the crystal's structure and ground state.", "The gap in r²SCAN is typically 20 to 30% too narrow, by our tests."], "caution": "Some of these results are doubtful; see the notes after them.", "structure": {"cell": {"a": 8.109, "b": 4.835, "c": 12.255, "beta": 104.01}, "sites": [["Na", "4e", 0.1204, 0.2467, 0.0565], ["Na", "4e", 0.363, 0.7246, 0.5275], ["Si", "4e", 0.0975, 0.7031, 0.2232], ["Si", "4e", 0.4728, 0.6817, 0.8183], ["O", "4e", 0.0485, 0.1252, 0.7326], ["O", "4e", 0.1103, 0.7323, 0.5986], ["O", "4e", 0.2743, 0.7457, 0.8202], ["O", "4e", 0.4055, 0.244, 0.5629], ["O", "4e", 0.4837, 0.1469, 0.2865]], "relaxed_in": "r²SCAN", "starting_structure": "a measured one from the Crystallography Open Database"}, "values": {"net_doping_per_cm3": [1e+18, 1e+19, 1e+20, 1e+21], "seebeck_coefficient_microvolt_per_K": {"300 K": [-404, -214, -68, null], "600 K": [-494, -299, -124, null], "900 K": [-547, -350, -166, null]}, "seebeck_coefficient_with_scattering_by_density_of_states_microvolt_per_K": {"300 K": [-360, -173, -45, null], "600 K": [-448, -254, -88, null], "900 K": [-499, -303, -124, null]}, "seebeck_coefficient_by_axis_microvolt_per_K": {"best conducting": {"300 K": [-404, -213, -68, null], "600 K": [-494, -299, -124, null], "900 K": [-547, -350, -165, null]}, "second": {"300 K": [-405, -214, -68, null], "600 K": [-494, -298, -124, null], "900 K": [-547, -350, -165, null]}, "third": {"300 K": [-404, -213, -68, null], "600 K": [-494, -298, -124, null], "900 K": [-547, -350, -167, null]}}, "conductivity_over_relaxation_time_1e18_per_ohm_m_s": {"300 K": [0.056, 0.55, 5.4, null], "600 K": [0.054, 0.54, 5.3, null], "900 K": [0.053, 0.53, 5.2, null]}, "conductivity_over_relaxation_time_by_axis_1e18_per_ohm_m_s": {"best conducting": {"300 K": [0.056, 0.56, 5.5, null], "600 K": [0.055, 0.55, 5.4, null], "900 K": [0.054, 0.54, 5.3, null]}, "second": {"300 K": [0.055, 0.55, 5.4, null], "600 K": [0.054, 0.54, 5.3, null], "900 K": [0.053, 0.53, 5.2, null]}, "third": {"300 K": [0.055, 0.55, 5.3, null], "600 K": [0.054, 0.53, 5.2, null], "900 K": [0.052, 0.52, 5.1, null]}}, "fermi_level_above_the_conduction_band_bottom_eV": {"300 K": [-0.06, 0.01, 0.15, null], "600 K": [-0.17, -0.04, 0.14, null], "900 K": [-0.3, -0.12, 0.11, null]}, "conductivity_mass_in_electron_masses": {"300 K": [0.51, 0.51, 0.52, null], "600 K": [0.52, 0.52, 0.53, null], "900 K": [0.53, 0.53, 0.54, null]}, "seebeck_mass_in_electron_masses": {"300 K": [0.5, 0.5, 0.5, null], "600 K": [0.5, 0.5, 0.51, null], "900 K": [0.5, 0.51, 0.51, null]}, "highest_power_factor_over_relaxation_time_1e10_W_per_m_K2_s": {"300 K": 3.0, "600 K": 8.2, "900 K": 15}, "doping_at_that_power_factor_per_cm3": {"300 K": 3e+19, "600 K": 9e+19, "900 K": 1e+20}, "seebeck_coefficient_at_that_power_factor_microvolt_per_K": {"300 K": -131, "600 K": -131, "900 K": -139}, "gap_of_these_bands_eV": 5.26}, "ground_state": {"method": "r²SCAN", "program": "dft", "energy_above_hull_meV_per_atom": 0, "magnetic_order": "none"}, "notes_on_the_results": {"notes": ["The bands have a gap of 5.26 eV, against a gap of 5.26 eV without spin–orbit coupling.", "Within 0.3 eV of their bottom, the conduction bands have minima at Γ (one valley).", "The sums count the calculated bands' states within 1.2 eV of the band edges, with BoltzTraP2's limit on the Fermi function's argument (fd._FD_XMAX) set to 60. For the second set, our script finds the mean squared velocity at each energy in bins of 0.005 meV, on up to eight randomly shifted k-meshes.", "BoltzTraP2 interpolated the bands from 253 k-points that symmetry leaves distinct, and misses further points near the edges by about 3 meV. The crystal's lattice planes lie up to 11.9 Å apart, so each k-point near a band edge was put on a line of 12 across the zone, at right angles to those planes. As a check, the sums were repeated with lines of half as many, and with a Fourier series that is smoother from one line to the next, each time with other random shifts. That changes the given tables of Seebeck coefficients and conductivities by 4% or less, with a coefficient's size taken as at least 86 μV/K and at most 500.", "A null Seebeck coefficient at one doping is where the Fermi level would lie over 0.5 eV beyond the gap, which wasn't calculated."]}, "run_times": {"this_property": ["r²SCAN+SOC single point with band energies, 3 runs (36 atoms, 24 k-points): from 28 s (bands at 10 k-points) to 2.5 min (bands at 73 k-points) on 16 vCPUs (Intel Xeon), summing to 3.9 min.", "r²SCAN+SOC single point with band energies (36 atoms, 24 k-points, bands at 183 k-points): 6.3 min on 16 vCPUs (Intel Xeon).", "BoltzTraP2, band interpolation and Boltzmann transport, 3 runs (36 atoms, 20 bands): from 23 s (145 irreducible k-points) to 27 s (253 irreducible k-points) on 4 vCPUs (AMD EPYC), summing to 75 s.", "BoltzTraP2, band interpolation and search for valleys (36 atoms, 20 bands, 76 irreducible k-points): 2 s on 4 vCPUs (AMD EPYC).", "Together these used 2.8 vCPU-hours."]}}